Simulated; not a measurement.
{"formula": "KCdNiCl6", "space_group": "C2", "property": "band gap", "method": {"name": "HSE06, without phonons or spin–orbit coupling", "program": "dft", "known_error": "In our tests on 44 magnetic insulators of 3d metals, HSE06 missed the measured gap, mostly an edge of absorption, by 0.7 eV on average, and was usually too wide."}, "notes": ["Whether the gap is direct is judged in the zone of the magnetic cell, which is twice as large as the crystal's primitive cell and folds its bands.", "HSE06 can hold up moments and open a false gap in a compound that is really a metal, as many with one d electron or a mixed valence are.", "The remaining notes are on the crystal's structure and ground state.", "r²SCAN+U+rVV10 can choose the wrong magnetic order, or give one to a crystal that really has none."], "caution": "The crystal's structure or ground state is in some doubt; see the notes after the results.", "values": {"band_gap_eV": 1.53, "gap_type": "direct", "least_direct_gap_eV": 1.53, "sizes_of_the_largest_moments_within_atomic_spheres_μB": {"Ni": 1.08}}, "structure": {"cell": {"a": 6.699, "b": 10.636, "c": 6.723, "beta": 93.22}, "sites": [["K", "2a", 0, 0, 0], ["Cd", "2b", 0, 0.6811, 0.5], ["Ni", "2b", 0, 0.3298, 0.5], ["Cl", "4c", 0.1381, 0.481, 0.6978], ["Cl", "4c", 0.1636, 0.1855, 0.6945], ["Cl", "4c", 0.2169, 0.8204, 0.7268]], "relaxed_in": "r²SCAN+U+rVV10 (U = 2.4 eV on Ni)", "starting_structure": "a calculated one from the Alexandria database"}, "ground_state": {"method": "r²SCAN+U+rVV10", "program": "dft", "energy_above_hull_meV_per_atom": 117, "band_gap_eV": 0.54, "magnetic_order": "antiferromagnetic", "kind_of_order_is_decided_in_this_method": false}, "notes_on_the_results": {"notes": ["The remaining notes are on the crystal's structure and ground state.", "The magnetic order is undecided, since the lowest states are too close to rank with confidence."]}, "run_times": {"this_property": ["HSE06 single point with band energies (18 atoms, 18 k-points, bands at 7 k-points, spin-polarised): 2.0 min on 16 vCPUs (Intel Xeon)."]}}